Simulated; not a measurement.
{"formula": "ScTi2Al4", "space_group": "I4/mmm", "property": "magnetic ground state among collinear orders", "method": {"name": "r²SCAN", "program": "dft", "known_error": "On metals with no moment on V to Ni or in an f shell in our tests, it told rightly whether a magnet has a net moment or is an antiferromagnet in 4 of 7, gave moments to 7 of 18 that have no magnetic order, and made weak magnets' moments several times too large. Its competing phases and elements may have used any of our builds. Put on one zero, their energies agreed within 0.13 meV per atom in nine of ten, but about one magnetic run in fifty ended in another state."}, "notes": ["The moments are spins alone, and a site's is that within a sphere whose radius is about 0.4 of its atom's shortest bond.", "r²SCAN can give a metal moments that are too large, or that the real one lacks, and can choose the wrong order."], "caution": "Some of these results are doubtful; see the notes after them.", "structure": {"cell": {"a": 6.727, "c": 5.416}, "sites": [["Sc", "2a", 0, 0, 0], ["Ti", "4d", 0, 0.5, 0.25], ["Al", "8h", 0.3025, 0.3025, 0]], "relaxed_in": "r²SCAN", "starting_structure": "a calculated one from the Alexandria database"}, "values": {"magnetic_order": "antiferromagnetic", "kind_of_order_is_decided_in_this_method": true, "net_moment_μB_per_formula_unit": 0.0, "site_moments_μB": {"Ti": [0.61, -0.61]}, "list_of_orders": [{"order": "the ground state's order (spins opposed in none of the Ti–Ti pairs at 2.71 Å and all at 4.76 Å)", "energy_meV_per_magnetic_atom": -12.8}, {"order": "spins opposed in none of the Ti–Ti pairs at 2.71 Å and half at 4.76 Å", "energy_meV_per_magnetic_atom": -2.4}, {"order": "parallel spins", "energy_meV_per_magnetic_atom": 0}, {"order": "spins opposed in half of the Ti–Ti pairs at 2.71 Å and half at 4.76 Å (0.4 μB on Ti)", "energy_meV_per_magnetic_atom": 13.8}]}, "ground_state": {"method": "r²SCAN", "program": "dft", "energy_above_hull_meV_per_atom": 30}, "notes_on_the_results": {"notes": ["By their coarse meshes of k-points, the list's energies can be several meV off.", "Spins are parallel out to 2.71 Å, and opposed in all of the Ti–Ti pairs at 4.76 Å and in none at 5.42 Å. The spins form alternating (100) layers, 3.4 Å apart.", "This is the lowest state found from 11 collinear starts. The list's distances and energies, per Ti, are from rougher runs with fewer k-points, on the structure relaxed from parallel spins. With the full k-points, and relaxed only where that promised a gain, this state lies 10.6 meV per Ti below parallel spins. Relaxing this order promised next to no gain, so its structure is the one to which the parallel start relaxed. The list leaves out further states, from +16.6 up."]}}